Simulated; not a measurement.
{"formula": "Mn2AuSe4", "space_group": "C2/m", "property": "band gap", "method": {"name": "HSE06, without phonons or spin–orbit coupling", "program": "dft", "known_error": "In our tests HSE06 and r²SCAN disagreed on which magnets are half-metals, as on Co₂MnSi and Co₂FeSi, and we have no test of one spin's gap against measurement."}, "notes": ["HSE06 exaggerates a metal's splitting of the spins, and can make a half-metal of one that really has no such gap, or no moments.", "The calculation keeps the crystal's symmetry, so it could miss a gap that needs orbitals or charges to order, or atoms to pair.", "The remaining notes are on the crystal's structure and ground state.", "Without a U, r²SCAN can turn an insulating sulfide or selenide with moments into a metal, as r²SCAN did GaV₄S₈ in our tests, though most such metals had no gap in HSE06 either.", "r²SCAN can give a metal moments that are too large, or that the real one lacks, and can choose the wrong order."], "values": {"band_gap_eV": 0.0, "gap_of_one_spin_eV": 1.95}, "structure": {"cell": {"a": 15.187, "b": 3.616, "c": 6.444, "beta": 106.14}, "sites": [["Mn", "4i", 0.2478, 0, 0.7263], ["Au", "2a", 0, 0, 0], ["Se", "4i", 0.1613, 0, 0.03], ["Se", "4i", 0.351, 0, 0.4824]], "relaxed_in": "r²SCAN", "starting_structure": "a calculated one from the Alexandria database"}, "ground_state": {"method": "r²SCAN", "program": "dft", "energy_above_hull_meV_per_atom": 59, "band_gap_eV": 0.0, "band_gap_with_spin_orbit_eV": 0.0, "magnetic_order": "ferromagnetic"}, "notes_on_the_results": {"notes": ["It is a half-metal in HSE06: the minority spin has a gap of 1.95 eV, with the Fermi level about 0.3 eV above the gap's lower edge.", "In r²SCAN it is a half-metal too."]}, "run_times": {"this_property": ["HSE06 single point with band energies, 2 runs (7 atoms, 135 k-points, bands at 12 k-points, spin-polarised): 1.8 min each on 16 vCPUs (Intel Xeon).", "PBEsol+U single point, 2 runs (7 atoms, 15 k-points, spin-polarised): 9 s each on 4 vCPUs (Intel Xeon).", "PBEsol+U search for the lowest filling of the orbitals (7 atoms, 15 k-points, spin-polarised, light settings): 8 s on 4 vCPUs (Intel Xeon).", "Together these used 60 vCPU-minutes."]}}